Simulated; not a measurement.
{"formula": "BaMgCo2F8", "space_group": "P-1", "property": "infrared spectrum", "method": {"name": "r²SCAN+U (U = 2.3 eV on Co), from the harmonic vibrations at Γ and the Born charges, with those charges from Berry phases, and with the electronic permittivity in HSE06", "program": "dft", "known_error": "In our tests of r²SCAN on 200 measured infrared and Raman lines of 41 crystals, half of the frequencies were within 1.6% and nine in ten within 7%, soft ones worst, but no intensity was compared with a measurement; none of those tests was on a magnet."}, "notes": ["In our tests HSE06's electronic permittivity was 5% below the measured one in MnO, and 7 to 25% below PBEsol+U's in four oxides.", "By symmetry, the optical modes are 15Ag, seen in Raman spectra alone; and 18Au, seen in infrared spectra alone.", "Only a few kinds of bond are examined in naming a mode's motion, so it may also stretch others.", "The lines are at their harmonic, transverse frequencies. Stability away from Γ wasn't calculated. Intensities are areas, averaged over directions and for a mole of the formula as it's written. A relative one has the largest as 100, and is null where symmetry forbids the line. Only the main shares of the kinetic energy are given.", "The remaining notes are on the crystal's structure and ground state.", "In our tests on five chlorides and bromides, the gap in r²SCAN with a U was up to 1.5 eV too narrow. We have tested no fluoride, whose gap may be several eV too narrow.", "r²SCAN+U can choose the wrong magnetic order, or give one to a crystal that really has none."], "caution": "Some of these results are doubtful; see the notes after them.", "structure": {"cell": {"a": 4.489, "b": 4.93, "c": 7.709, "alpha": 94.31, "beta": 92.99, "gamma": 92.76}, "sites": [["Ba", "1a", 0, 0, 0], ["Mg", "1b", 0, 0, 0.5], ["Co", "2i", 0.4831, 0.5291, 0.6932], ["F", "2i", 0.1448, 0.2294, 0.3194], ["F", "2i", 0.1842, 0.2306, 0.7111], ["F", "2i", 0.3318, 0.7314, 0.4873], ["F", "2i", 0.4512, 0.727, 0.9184]], "relaxed_in": "r²SCAN+U (U = 2.3 eV on Co)", "starting_structure": "a calculated one from the Alexandria database"}, "values": {"infrared_active_lines": 18, "strongest_line_cm-1": 418, "its_intensity_km_per_mol": 557, "total_intensity_km_per_mol": 2852, "highest_polar_longitudinal_frequency_cm-1": 559, "lines": [{"frequency_cm-1": 65, "symmetry": "Au", "relative_intensity": 1, "raman_active": false, "kinetic_energy": "Ba 42%, F 38%, Co 15%"}, {"frequency_cm-1": 87, "symmetry": "Au", "relative_intensity": 9, "raman_active": false, "kinetic_energy": "Ba 64%, F 21%"}, {"frequency_cm-1": 101, "symmetry": "Ag", "relative_intensity": null, "raman_active": true, "kinetic_energy": "F 74%, Co 26%"}, {"frequency_cm-1": 113, "symmetry": "Ag", "relative_intensity": null, "raman_active": true, "kinetic_energy": "Co 66%, F 34%"}, {"frequency_cm-1": 117, "symmetry": "Au", "relative_intensity": 8, "raman_active": false, "kinetic_energy": "F 81%, Ba 15%"}, {"frequency_cm-1": 130, "symmetry": "Au", "relative_intensity": 11, "raman_active": false, "kinetic_energy": "Ba 48%, F 32%, Co 20%"}, {"frequency_cm-1": 145, "symmetry": "Ag", "relative_intensity": null, "raman_active": true, "kinetic_energy": "Co 59%, F 41%"}, {"frequency_cm-1": 149, "symmetry": "Au", "relative_intensity": 33, "raman_active": false, "kinetic_energy": "F 58%, Co 32%"}, {"frequency_cm-1": 161, "symmetry": "Ag", "relative_intensity": null, "raman_active": true, "kinetic_energy": "F 94%"}, {"frequency_cm-1": 178, "symmetry": "Ag", "relative_intensity": null, "raman_active": true, "kinetic_energy": "F 51%, Co 49%"}, {"frequency_cm-1": 187, "symmetry": "Au", "relative_intensity": 5, "raman_active": false, "kinetic_energy": "F 89%"}, {"frequency_cm-1": 200, "symmetry": "Au", "relative_intensity": 34, "raman_active": false, "kinetic_energy": "F 81%"}, {"frequency_cm-1": 205, "symmetry": "Ag", "relative_intensity": null, "raman_active": true, "kinetic_energy": "F 93%"}, {"frequency_cm-1": 217, "symmetry": "Au", "relative_intensity": 32, "raman_active": false, "kinetic_energy": "F 65%, Mg 18%"}, {"frequency_cm-1": 233, "symmetry": "Au", "relative_intensity": 28, "raman_active": false, "kinetic_energy": "F 70%, Co 21%"}, {"frequency_cm-1": 253, "symmetry": "Ag", "relative_intensity": null, "raman_active": true, "kinetic_energy": "F 88%"}, {"frequency_cm-1": 263, "symmetry": "Ag", "relative_intensity": null, "raman_active": true, "kinetic_energy": "F 95%"}, {"frequency_cm-1": 269, "symmetry": "Au", "relative_intensity": 15, "raman_active": false, "kinetic_energy": "F 54%, Mg 35%"}, {"frequency_cm-1": 284, "symmetry": "Ag", "relative_intensity": null, "raman_active": true, "kinetic_energy": "F 96%"}, {"frequency_cm-1": 290, "symmetry": "Au", "relative_intensity": 11, "raman_active": false, "kinetic_energy": "Mg 46%, F 43%"}, {"frequency_cm-1": 308, "symmetry": "Ag", "relative_intensity": null, "raman_active": true, "kinetic_energy": "F 95%", "motion": "stretches Co–F"}, {"frequency_cm-1": 331, "symmetry": "Ag", "relative_intensity": null, "raman_active": true, "kinetic_energy": "F 96%"}, {"frequency_cm-1": 341, "symmetry": "Au", "relative_intensity": 19, "raman_active": false, "kinetic_energy": "F 47%, Mg 44%", "motion": "stretches Mg–F"}, {"frequency_cm-1": 357, "symmetry": "Ag", "relative_intensity": null, "raman_active": true, "kinetic_energy": "F 98%", "motion": "stretches Co–F and Mg–F"}, {"frequency_cm-1": 360, "symmetry": "Au", "relative_intensity": 61, "raman_active": false, "kinetic_energy": "F 68%, Mg 24%", "motion": "stretches Mg–F and Co–F"}, {"frequency_cm-1": 373, "symmetry": "Au", "relative_intensity": 2, "raman_active": false, "kinetic_energy": "F 69%, Mg 21%", "motion": "stretches Co–F"}, {"frequency_cm-1": 390, "symmetry": "Au", "relative_intensity": 28, "raman_active": false, "kinetic_energy": "F 68%, Mg 23%", "motion": "stretches Co–F"}, {"frequency_cm-1": 418, "symmetry": "Au", "relative_intensity": 100, "raman_active": false, "kinetic_energy": "F 62%, Co 23%, Mg 15%", "motion": "stretches Co–F"}, {"frequency_cm-1": 419, "symmetry": "Ag", "relative_intensity": null, "raman_active": true, "kinetic_energy": "F 76%, Co 24%", "motion": "stretches Co–F"}, {"frequency_cm-1": 441, "symmetry": "Au", "relative_intensity": 95, "raman_active": false, "kinetic_energy": "F 79%", "motion": "stretches Co–F"}, {"frequency_cm-1": 475, "symmetry": "Ag", "relative_intensity": null, "raman_active": true, "kinetic_energy": "F 70%, Co 30%", "motion": "stretches Co–F"}, {"frequency_cm-1": 491, "symmetry": "Ag", "relative_intensity": null, "raman_active": true, "kinetic_energy": "F 100%", "motion": "stretches Co–F"}, {"frequency_cm-1": 501, "symmetry": "Au", "relative_intensity": 22, "raman_active": false, "kinetic_energy": "F 71%, Mg 28%", "motion": "stretches Mg–F"}]}, "ground_state": {"method": "r²SCAN+U", "program": "dft", "energy_above_hull_meV_per_atom": 106, "magnetic_order": "antiferromagnetic"}, "notes_on_the_results": {"notes": ["The second strongest line, at 441 cm⁻¹, is 95% as strong as the strongest, so a small error could make them change places.", "The Born charges, as means over directions and each element's atoms, are 2.66 for Ba, 2.13 for Mg, 2.13 for Co and −1.13 for F. A line's dipole needn't follow from the mean Born charges, since their principal values run from 1.61 to 2.47 for Co and from −1.58 to −0.73 for F."]}, "run_times": {"this_property": ["r²SCAN+U finite-difference Γ-point phonons with their ground state (24 atoms, 36 k-points, spin-polarised): 28 min on 16 vCPUs (Intel Xeon).", "r²SCAN+U single point with Berry-phase polarisation, 37 runs (24 atoms, 45 k-points, spin-polarised): 20 to 79 s each on 16 vCPUs (Intel Xeon), summing to 30 min.", "HSE06 single point (24 atoms, 12 k-points, spin-polarised): 6.5 min on 16 vCPUs (Intel Xeon).", "HSE06 DFPT permittivity and Born charges with their ground state (24 atoms, 12 k-points, further k-points of its own for the field's response, spin-polarised): 9.4 min on 32 vCPUs (Intel Xeon).", "Together these used 22 vCPU-hours."]}}